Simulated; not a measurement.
{"formula": "NiS6F2", "space_group": "C2/m", "property": "spin–orbit splittings at the band edges", "method": {"name": "r²SCAN with spin–orbit coupling", "program": "dft", "known_error": "In our tests on 11 semiconductors with no atom heavier than tellurium, r²SCAN's split-off energies were typically 5% under the measured ones (in Carrier and Wei, arXiv:cond-mat/0403409), while its gaps are usually too narrow, and its spin splittings have had only one test against measurement (Sakano et al., arXiv:1205.3005)."}, "notes": ["The bands, and so the gap, were made self-consistent with spin–orbit coupling, with no atom moved.", "The crystal has an inversion, which with time reversal keeps every level twofold, so no band's spins are split.", "Coordinates of k are in the reciprocal axes of the conventional cell.", "The remaining notes are on the crystal's structure and ground state.", "The gap in r²SCAN+rVV10 is typically 20 to 30% too narrow, by our tests."], "structure": {"cell": {"a": 7.801, "b": 11.214, "c": 4.044, "beta": 108.67}, "sites": [["Ni", "2a", 0, 0, 0], ["S", "4i", 0.2446, 0, 0.4552], ["S", "8j", 0.1214, 0.3534, 0.6883], ["F", "4g", 0, 0.1592, 0]], "relaxed_in": "r²SCAN+rVV10", "starting_structure": "a calculated one from the Open Quantum Materials Database"}, "values": {"r²SCAN_gap_without_the_coupling_eV": 1.17, "r²SCAN_gap_with_the_coupling_eV": 1.16, "valence_top_at": "zone-boundary point k = (0.5, 0.5, −0.5)", "conduction_bottom_at": "zone-boundary point k = (1, 0, −0.5)", "valence_spin_splitting_meV": 0, "valence_spin_splitting_coefficient_α_eV_Å": 0, "conduction_spin_splitting_meV": 0, "conduction_spin_splitting_coefficient_α_eV_Å": 0}, "ground_state": {"method": "r²SCAN+rVV10", "program": "dft", "energy_above_hull_meV_per_atom": 211, "magnetic_order": "none"}, "notes_on_the_results": {"notes": ["Without the coupling, neither edge is a threefold level that lies clear of the other bands, so no split-off energy is given.", "The remaining notes are on the crystal's structure and ground state.", "The crystal's relaxation began in space group P-1 with 9 atoms in the primitive cell, and ended within 0.03 Å of the higher symmetry of space group C2/m."]}, "run_times": {"this_property": ["r²SCAN single point (9 atoms, 60 k-points): 6 s on 4 vCPUs (AMD EPYC).", "r²SCAN single point (9 atoms, 225 k-points): 6 s on 16 vCPUs (AMD EPYC).", "r²SCAN single point with band energies (9 atoms, 60 k-points, bands at 186 k-points): 7 s on 16 vCPUs (AMD EPYC).", "r²SCAN single point with band energies, 2 runs (9 atoms, 60 k-points): 9 s (bands at 17 k-points) and 13 s (bands at 41 k-points) on 4 vCPUs (AMD EPYC).", "r²SCAN+SOC single point with band energies (9 atoms, 60 k-points, with a search for the band edges over many further k-points): 8 s on 16 vCPUs (AMD EPYC).", "Together these used 7.5 vCPU-minutes."]}}